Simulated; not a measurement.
{"formula": "Ni2Ru2Rh", "space_group": "C2/m", "property": "Mössbauer parameters", "of": {"nucleus": "99Ru"}, "method": {"name": "r²SCAN", "program": "dft", "known_error": "In our tests its isomer shifts missed 11 measured ones by 0.06 mm/s on average, of a range of 1.9."}, "notes": ["The parameters are for atoms at rest. Velocities are for the γ ray of 89.4 keV. The coupling is eQVzz, for the excited level's tabulated quadrupole moment Q of +231 mb (Stone, IAEA, INDC(NDS)-0833, 2021). A site's number counts its element's sites in the structure's order.", "The isomer shift is against Ru metal, from the density at the nucleus by a straight line that is fitted to the measured shifts of 11 sites. Four of those are complex ions, which we calculated in salts of our own choice. We haven't compared this nucleus's calculated couplings with measured ones."], "structure": {"cell": {"a": 8.228, "b": 3.642, "c": 8.263, "beta": 91.28}, "sites": [["Ni", "4i", 0.0478, 0, 0.3469], ["Ni", "4i", 0.1472, 0, 0.0474], ["Ru", "4i", 0.3513, 0, 0.4543], ["Ru", "4i", 0.45, 0, 0.1461], ["Rh", "4i", 0.2507, 0, 0.7549]], "relaxed_in": "r²SCAN", "starting_structure": "a calculated one from the Alexandria database"}, "values": {"sites": {"Ru1": {"isomer_shift_mm_per_s": 0.01, "quadrupole_coupling_mm_per_s": 0.11, "Vzz_1e21_V_per_m2": 1.46, "asymmetry": 0.6, "Vzz_axis": "along its bonds to Ni and Ru"}, "Ru2": {"isomer_shift_mm_per_s": -0.02, "quadrupole_coupling_mm_per_s": 0.18, "Vzz_1e21_V_per_m2": 2.36, "asymmetry": 0.55, "Vzz_axis": "along its bonds to Ni and Rh"}}, "mean_isomer_shift_mm_per_s": 0.0}, "ground_state": {"method": "r²SCAN", "program": "dft", "energy_above_hull_meV_per_atom": 88, "magnetic_order": "none"}, "notes_on_the_results": {"notes": ["By Löwdin's projections, Ru1's d orbitals hold 7.24 electrons, and dxy + dx²−y² − (dxz + dyz)/2 − dz² is +0.06, with z along the axis of Vzz; Ru2's d orbitals hold 7.29 electrons, and dxy + dx²−y² − (dxz + dyz)/2 − dz² is +0.06, with z along the axis of Vzz. These counts move charge from anions to cations, so they compare only between sites with like neighbours, and to about 0.03 electron. A positive imbalance makes Vzz more positive, but uneven p orbitals, which aren't counted, often outweigh it."]}, "run_times": {"this_property": ["r²SCAN single point with electric field gradients, 2 runs (10 atoms): 76 s (1,536 k-points) and 2.6 min (3,456 k-points) on 16 vCPUs (Intel Xeon).", "r²SCAN single point (10 atoms, 800 k-points): 43 s on 16 vCPUs (Intel Xeon).", "Together these used 73 vCPU-minutes."]}}